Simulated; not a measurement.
{"formula": "Ag6AlF12", "space_group": "R-3", "property": "orbital make-up of the electronic states", "method": {"name": "r²SCAN, with Löwdin's projections of the states", "program": "our DFT code", "known_error": "In our tests on 61 crystals, our DFT code and VASP agreed within 0.05 eV on a centre and 1 point on a share nine times in ten, but another choice of orbitals often changes a share by 10 to 60% of itself, and typically moves a centre by 0.1 eV, or by 0.3 for an early metal's d and 0.7 for a metal's p."}, "notes": ["Our DFT code projects the states on free atoms' orbitals, made orthogonal by Löwdin's method, and our own script averages over energy, so counts and shares are approximate.", "A shell's centre is the mean energy of the middle 80% of its filled states, over all its element's atoms, and its marks are the means around their 10% and 90% points. Its count includes its share of the bonds, so a formally empty shell has one too.", "What a shell has below the lowest energy that is counted, as in the 2s bands of N, O and F, is left out, so its count can be short.", "Energies are from the Fermi level, and states are counted down to −12 eV. A shell may have gaps between its marks, so its centre is a mean and needn't be a level. Weight in a distant band can pull a mark far out, and the centre too.", "Densities of states are of both spins, and are converged to about 5%, except beside narrow peaks and in dips. Those at the Fermi level are averaged over about 0.1 eV, so beside a steep edge they take in its tail.", "The rest of the states lies in shells that aren't named, such as most elements' outer s, or in no orbital, as between the atoms. Most metals' empty p shells aren't projected on, so their neighbours' counts and shares take in part of that weight.", "The remaining notes are on the crystal's structure and ground state.", "Without a U, r²SCAN can turn an insulating oxide or halide with moments into a metal.", "r²SCAN can give a metal moments that are too large, or that the real one lacks, and can choose the wrong order."], "caution": "The crystal's structure or ground state is in some doubt; see the notes after the results.", "structure": {"cell": {"a": 9.65, "c": 9.801}, "sites": [["Ag", "18f", 0.0482, 0.2598, 0.6595], ["Al", "3a", 0, 0, 0], ["F", "18f", 0.0328, 0.2224, 0.3948], ["F", "18f", 0.0678, 0.1792, 0.8971]], "relaxed_in": "r²SCAN", "starting_structure": "a calculated one from the Alexandria database"}, "values": {"filled_shells": {"Ag 4d": {"electrons_per_atom": 9.6, "centre_eV": -2.07, "lower_mark_eV": -4.7, "upper_mark_eV": -0.9}, "Al 3p": {"electrons_per_atom": 0.5, "centre_eV": -5.25, "lower_mark_eV": -5.8, "upper_mark_eV": -2.9}, "F 2p": {"electrons_per_atom": 5.7, "centre_eV": -4.27, "lower_mark_eV": -5.7, "upper_mark_eV": -1.8}}, "states_at_the_fermi_level_per_eV_per_atom": 0.21, "mean_states_per_eV_per_atom_in_ranges_from_the_fermi_level": {"−1.5 to 0 eV": 0.68, "−0.3 to 0 eV": 0.18, "0 to 0.3 eV": 0.52, "0 to 1.5 eV": 0.1}, "shares_at_the_fermi_level_percent": {"Ag 4d": 66, "F 2p": 31, "the rest": 3}, "states_at_the_fermi_level_per_eV_per_atom_of_its_element": {"Ag 4d": 0.43, "Al 3p": 0.004, "F 2p": 0.1}}, "ground_state": {"method": "r²SCAN", "program": "our DFT code", "energy_above_hull_meV_per_atom": 10, "magnetic_order": "ferromagnetic", "kind_of_order_is_decided_in_this_method": false}, "notes_on_the_results": {"notes": ["Within 1.5 eV of the Fermi level the density of states, per eV and atom and averaged over about 0.1 eV, is highest (1.33) at the lower end of that range. Within 1.5 eV of the Fermi level it is lowest (0.000) at +1.25 eV.", "The remaining notes are on the crystal's structure and ground state.", "The magnetic order is undecided, since the lowest states are too close to rank with confidence."]}, "run_times": {"this_property": ["Our DFT code, r²SCAN single point with density of states (19 atoms, 6×6×6 k-mesh, 11×11×11 k-mesh for the density of states, spin-polarised): 81 s on 16 vCPUs (AMD EPYC)."]}}